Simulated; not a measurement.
{"formula": "Mn3Rh", "space_group": "Immm", "property": "Bader charges", "method": {"name": "r²SCAN, with Bader's analysis of the density", "program": "our DFT code", "known_error": "In our tests on over 100 crystals, our DFT code's and VASP's mean charges of an element differed by 0.01 e in the median, and by about 0.3 e at most, in perchlorates, where our DFT code's match a calculation with all the electrons."}, "notes": ["Sites are numbered by element in the order of the structure's list, and are given only where an element's atoms differ by 0.05 e or more.", "A Bader charge is not an oxidation state: in a salt it's usually smaller, and in an alloy it also counts how the atoms share the space.", "Our own script averages the atoms' charges, and gives any maximum of the density on a bond between two like atoms of a non-metal or metalloid to those atoms.", "Electrons between the atoms, as in an electride, count as an atom's unless the density has a maximum there.", "The remaining notes are on the crystal's structure and ground state.", "r²SCAN can give a metal moments that are too large, or that the real one lacks, and can choose the wrong order.", "r²SCAN's large moments on Mn made several metals' volumes over 5% too large in our tests."], "structure": {"cell": {"a": 3.668, "b": 3.921, "c": 7.801}, "sites": [["Mn", "2a", 0, 0, 0], ["Mn", "4j", 0.5, 0, 0.2442], ["Rh", "2c", 0.5, 0.5, 0]], "relaxed_in": "r²SCAN", "starting_structure": "a calculated one from the Alexandria database"}, "values": {"mean_charges_e": {"Mn": 0.4, "Rh": -1.21}, "charges_of_unlike_sites_e": {"Mn1": 0.45, "Mn2": 0.38}, "mean_basin_volumes_Å3": {"Mn": 12.3, "Rh": 19.1}}, "ground_state": {"method": "r²SCAN", "program": "our DFT code", "energy_above_hull_meV_per_atom": 17, "magnetic_order": "antiferromagnetic"}, "notes_on_the_results": {"notes": ["The remaining notes are on the crystal's structure and ground state.", "The crystal's relaxation began in space group I4/mmm with 4 atoms in the primitive cell, and didn't keep that symmetry.", "The crystal lies 17 meV per atom above another structure of this formula, a measured one (COD 1523211) in space group Pm-3m."]}, "run_times": {"this_property": ["Our DFT code, r²SCAN single point with Bader charges (8 atoms, 800 k-points, spin-polarised): 54 s on 16 vCPUs (Intel Xeon)."]}}